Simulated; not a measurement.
{"fragment": "Ni(EtCp)2", "formula": "NiC14H18", "abbreviations": {"EtCp": "ethylcyclopentadienyl, C7H9"}, "face": "δ-Ni₂Si(100)", "about": "Part of a network of reactions for the thermal atomic layer deposition of Ni2Si on itself. The slab was cut from the crystal at rev-vdW-DF2's lattice (a = 5.016, b = 3.715, c = 7.040 Å), and is 6.9 Å thick, with its lowest 44% of atoms held and Ni outermost. In rev-vdW-DF2 it had the lowest surface energy, by only 1 to 3%, of 57 endings of 9 low-index faces that aren't polar, each in its smallest cell, at chemical potentials midway between those of the film's equilibria with its two neighbouring solids. In rev-vdW-DF2's tests of this slab with Cl, CO and an adatom, a finer k-mesh than the energies' moved an energy of adsorption by up to 0.007 eV (0.5%), a wider cell (where the site was the same) by 0.009 eV (0.7%), and more held layers by 0.07 eV (5.0%), where the percentages are of those energies' mean size. The film is taken to be this form of the crystal, though it may grow in another, or be amorphous.", "method": "Plane-wave PAW DFT. rev-vdW-DF2 made the structures and vibrations, from starts that learned potentials proposed, and r²SCAN+rVV10, optB88-vdW and RPBE are single points on those structures. optB88-vdW is close kin to rev-vdW-DF2, so their agreement shows little, and RPBE has no dispersion, so it binds large fragments too weakly. A star marks what is adsorbed. Each fragment is alone in its cell on a clean face, where a film that grows is crowded and rough. Energies are electronic, with no zero-point energy unless they say so. The slab is Ni72Si36, with its lowest 48 atoms held, in a cell of 1.57 nm² by 27.5 Å, with a dipole correction. Its k-mesh is 2×2 shifted for structures and 2×2 shifted for energies, which are extrapolated from a Gaussian smearing of 0.2 eV. Each energy had a search for lower electronic states. rev-vdW-DF2's also tested for a magnet, and the other methods have spin only where it found one. Free molecules and solids were relaxed in rev-vdW-DF2 too, in cells and meshes of their own, and each method has one cutoff for them and the slab. Atoms count as bonded within 1.22 times the sum of their covalent radii plus 0.1 Å, and hollows of different stacking aren't told apart. Wavenumbers are with the slab held still, so by the reduced mass the stretch of a bond to one of its atoms is too low, by up to about half where that atom is much the lighter.", "search": "The learned potential PET-MAD relaxed 112 starts, which were made by bringing the free molecule down onto the face, so a form that lies behind a barrier isn't among them. It then tried 96 changes to the lowest. Another learned potential relaxed 144 more starts. DFT relaxed 4 of the proposed structures. Its metal stayed off the slab. ", "known_errors": ["Against 9 binding energies of H, O and small molecules on Ru, Rh and Ir, derived from measurements, the mean absolute error was 0.33 eV (29% of the mean size) in rev-vdW-DF2, 0.49 (43%) in r²SCAN+rVV10, 0.33 (29%) in optB88-vdW and 0.29 (25%) in RPBE. In rev-vdW-DF2, all of them were too strong. RPBE's error is mostly that of NH₃ and two alkanes, which it binds too weakly or not at all. In rev-vdW-DF2, 7 differences between them of over 0.2 eV (0.61 on average) were 25% off, and 100% had the right sign. So rev-vdW-DF2 missed our pass mark (0.2 eV and 25%, with differences under 50% off and 85% right in sign). Trends between faces are barely tested. No measured case had a halogen, a precursor or a large ligand, or was on Mo or a compound.", "In all 26 whole reactions that were checked against tabulated enthalpies (of metal halides, carbonyls and RuO₄), all four methods put the way from the gaseous precursor to the film too far uphill, by a mean 1.6 to 1.9 eV a molecule (47% to 57% of the mean size). Their spread doesn't show this error, and how it's shared among the steps is unknown.", "A random 75 early fragments were searched again, about three times as hard and from another seed. In rev-vdW-DF2 that found a state over 0.1 eV lower (3% of a mean formation energy) in 6 of them, by at most 0.8 eV. The larger ones among them had had about 50 to 65 starts on PET-MAD, where later ones have 112."], "adsorption_energy_eV": {"reaction": "Ni(EtCp)2(g) → Ni(EtCp)2*", "unpaired_electrons_in_the_gas": 2, "rev-vdW-DF2": -2.1, "r²SCAN+rVV10": -2.01, "optB88-vdW": -2.1, "RPBE": -0.35, "range": "1.75 eV, 107% of their mean size (0.09 eV without RPBE)", "signs": "agree"}, "formation_energy_eV": {"reaction": "Ni(solid) + 14 CH4(g) → Ni(EtCp)2* + 19 H2(g)", "rev-vdW-DF2": 13.02, "r²SCAN+rVV10": 14.61, "optB88-vdW": 12.96, "RPBE": 16.66, "range": "3.70 eV, 26% of their mean size (1.65 eV without RPBE)", "signs": "agree"}, "desorption": {"about": "Whole, by detailed balance with an ideal gas, assuming that every collision sticks with no barrier, on 15 sites a nm². It may react sooner. The adsorbate's atoms vibrate harmonically on a rigid slab, with imaginary modes and those under 50 cm⁻¹ raised to that, which understates the entropy of what is loosely bound.", "°C": [200, 300, 400], "rev-vdW-DF2_zero_point_change_on_adsorbing_eV": -0.0, "free_energy_of_adsorption_at_10_Pa_eV": {"rev-vdW-DF2": [-0.55, -0.24, 0.08], "r²SCAN+rVV10": [-0.46, -0.14, 0.18], "optB88-vdW": [-0.55, -0.23, 0.09]}, "log10_rate_constant_per_s": {"rev-vdW-DF2": [-2.2, 1.6, 4.2], "r²SCAN+rVV10": [-1.2, 2.4, 5.0], "optB88-vdW": [-2.1, 1.6, 4.3], "range": [1.0, 0.8, 0.8]}, "unbound_at_this_structure_or_too_weakly_bound_for_a_rate_in": ["RPBE"]}, "in_rev-vdW-DF2": {"bonded": "C to 1 Ni (×3)", "bonds_to_the_slab_Å": {"C26–Ni(s)": [2.09], "C28–Ni(s)": [2.1], "C32–Ni(s)": [2.21]}, "own_bonds_Å": {"C2–C6": 1.53, "Ni1–C9": 2.12, "C6–C9": 1.5, "Ni1–C10": 2.07, "C9–C10": 1.45, "Ni1–C12": 2.08, "C10–C12": 1.42, "Ni1–C14": 2.11, "C12–C14": 1.44, "Ni1–C16": 2.18, "C9–C16": 1.42, "C14–C16": 1.43, "C18–C22": 1.53, "Ni1–C25": 2.11, "C22–C25": 1.5, "C25–C26": 1.48, "C26–C28": 1.43, "Ni1–C30": 2.02, "C28–C30": 1.47, "Ni1–C32": 1.95, "C25–C32": 1.45, "C30–C32": 1.45}, "bader_charge_e": 0.01, "bader_charges_e": {"Ni1": 0.59, "C2": 0.03, "C6": 0.07, "C9": -0.09, "C10": -0.12, "C12": -0.11, "C14": -0.12, "C16": -0.1, "C18": 0.02, "C22": 0.05, "C25": -0.08, "C26": -0.12, "C28": -0.11, "C30": -0.12, "C32": -0.22}, "work_function_eV": {"clean": 4.96, "with_it": 4.06}, "d_band_centre_of_the_bonded_atoms_when_clean_eV": -1.34, "largest_move_of_a_slab_atom_Å": 0.33, "wavenumbers_cm-1": "31 38 47 51 64 76 89 94 118 124 135 144 189 216 218 235 250 291 311 322 347 351 411 418 466 503 569 580 588 617 631 730 749 758 761 768 779 785 815 817 836 851 869 882 885 940 964 974 985 1014 1024 1028 1032 1032 1040 1047 1053 1152 1174 1188 1221 1235 1247 1259 1284 1296 1314 1329 1346 1348 1359 1365 1388 1396 1413 1424 1438 1443 1447 1451 1459 2851 2891 2910 2935 2939 2945 2956 2996 3007 3014 3015 3087 3094 3106 3124 3128 3141 3150", "poses_and_their_eV_above_it_on_the_structures_mesh": [["C to 1 Ni (×3)", 0.0], ["C to 1 Ni (×4)", 0.03], ["C to 1 Ni (×4)", 0.05]], "structure_Å": "Ni1 0.00 0.00 3.90; C2 -1.32 3.45 3.96; H3 -1.24 2.92 3.00; H4 -1.30 4.53 3.74; H5 -2.31 3.22 4.39; C6 -0.18 3.07 4.91; H7 -0.27 3.66 5.84; H8 0.78 3.35 4.47; C9 -0.14 1.61 5.28; C10 1.08 0.84 5.46; H11 2.09 1.22 5.35; C12 0.71 -0.49 5.80; H13 1.39 -1.32 6.00; C14 -0.72 -0.55 5.80; H15 -1.32 -1.44 6.01; C16 -1.24 0.75 5.54; H17 -2.29 1.01 5.47; C18 -2.76 -2.08 2.92; H19 -3.21 -1.35 2.22; H20 -2.75 -1.62 3.92; H21 -3.43 -2.95 2.95; C22 -1.36 -2.49 2.48; H23 -1.42 -3.00 1.49; H24 -0.95 -3.26 3.16; C25 -0.37 -1.38 2.35; C26 1.07 -1.60 2.10; H27 1.58 -2.50 2.47; C28 1.69 -0.32 1.94; H29 2.73 -0.11 2.20; C30 0.63 0.68 2.12; H31 0.78 1.75 1.98; C32 -0.65 0.01 2.06; H33 -1.65 0.49 2.07; Ni(s) 1.66 -1.35 0.11; Ni(s) -1.37 0.51 0.04"}, "run_times": ["a search for a fragment's poses with the learned potential PET-MAD (141 atoms): 2,259 s on 16 vCPUs (AMD EPYC).", "relaxations with a learned potential, and not DFT (141 atoms): 48 s on one shared H100.", "rev-vdW-DF2 relaxation of a slab, 5 runs (108 to 141 atoms): 70 to 2,047 s each on 16 vCPUs (AMD EPYC, Intel Xeon).", "rev-vdW-DF2 single point on a slab, with a search for lower electronic states, 3 runs (108 to 141 atoms): 66 to 674 s each on 16 vCPUs (AMD EPYC).", "r²SCAN+rVV10 single point on a slab, with a search for lower electronic states, 2 runs (108 to 141 atoms): 386 to 989 s each on 16 vCPUs (AMD EPYC, Intel Xeon).", "optB88-vdW single point on a slab, with a search for lower electronic states, 2 runs (108 to 141 atoms): 70 to 71 s each on 16 vCPUs (AMD EPYC).", "RPBE single point on a slab, with a search for lower electronic states, 2 runs (108 to 141 atoms): 55 to 69 s each on 16 vCPUs (AMD EPYC).", "rev-vdW-DF2 force constants of an adsorbate by finite differences in the DFT code, 6 runs (141 atoms): 990 to 3,076 s each on 16 vCPUs (AMD EPYC, Intel Xeon)."]}